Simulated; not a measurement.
{"formula": "Tl2InGaBr4", "space_group": "P2/m", "property": "band gap", "method": {"name": "HSE06, without phonons or spin–orbit coupling, but for the values that name the coupling", "program": "dft", "known_error": "In our tests on 150 semiconductors to which it gave 1 to 4 eV, HSE06 missed the measured gap by 0.3 eV on average, and was up to about 1 eV too narrow in ionic ones."}, "notes": ["The change that spin–orbit coupling makes to the gap is from HSE06 made self-consistent with it.", "In our tests on five halides of Tl or Pb, HSE06's gap with the coupling was 0.4 to 1.0 eV narrower than the measured one.", "Coordinates of k are in the reciprocal axes of the conventional cell."], "structure": {"cell": {"a": 7.932, "b": 4.586, "c": 7.981, "beta": 109.39}, "sites": [["Tl", "1a", 0, 0, 0], ["Tl", "1f", 0, 0.5, 0.5], ["In", "1e", 0.5, 0.5, 0], ["Ga", "1g", 0.5, 0, 0.5], ["Br", "2m", 0.2587, 0, 0.745], ["Br", "2n", 0.2636, 0.5, 0.2618]], "relaxed_in": "r²SCAN+rVV10", "starting_structure": "a calculated one from the Alexandria database"}, "values": {"band_gap_eV": 1.85, "gap_type": "direct", "valence_top_at": "zone-boundary point k = (0.5, 0.5, −0.5)", "conduction_bottom_at": "zone-boundary point k = (0.5, 0.5, −0.5)", "least_direct_gap_eV": 1.85, "band_gap_with_spin_orbit_eV": 1.73, "least_direct_gap_with_spin_orbit_eV": 1.73}, "ground_state": {"method": "r²SCAN+rVV10", "program": "dft", "energy_above_hull_meV_per_atom": 101, "band_gap_eV": 1.43, "band_gap_with_spin_orbit_eV": 1.31, "magnetic_order": "none"}, "run_times": {"this_property": ["HSE06 single point with band energies, 2 runs (8 atoms): 8 s (18 k-points, bands at 1 k-point) and 24 s (54 k-points, bands at 2 k-points) on 16 vCPUs (Intel Xeon).", "HSE06+SOC single point with band energies (8 atoms, 18 k-points, bands at 1 k-point): 45 s on 16 vCPUs (Intel Xeon).", "Together these used 21 vCPU-minutes."]}}